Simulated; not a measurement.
{"formula": "YPdSn", "space_group": "P-62m", "property": "Mössbauer parameters", "of": {"nucleus": "119Sn"}, "method": {"name": "r²SCAN", "program": "dft", "known_error": "In our tests its isomer shifts missed 27 measured ones by 0.12 mm/s on average, and its splittings were typically a quarter off, and too large for tin(II)."}, "notes": ["The parameters are for atoms at rest. Velocities are for the γ ray of 23.87 keV. The splitting has the sign of eQVzz, for the excited level's tabulated quadrupole moment Q of −132 mb (Stone, IAEA, INDC(NDS)-0833, 2021).", "The isomer shift is against CaSnO₃ or SnO₂, from the density at the nucleus by a straight line that is fitted to the measured shifts of 27 sites. How well it ranks similar crystals hasn't been tested.", "Spin–orbit coupling is left out, which can move the gradients at and beside Sn. In our tests it moved some heavy elements' by next to nothing, and Bi's in Bi₂Se₃ by over half."], "caution": "The crystal's structure or ground state is in some doubt; see the notes after the results.", "values": {"sites": {"Sn": {"isomer_shift_mm_per_s": 1.69, "quadrupole_splitting_mm_per_s": -0.82, "Vzz_1e21_V_per_m2": 9.48, "asymmetry": 0.51, "Vzz_axis": "at right angles to c"}}}, "structure": {"cell": {"a": 7.493, "c": 4.02}, "sites": [["Y", "3f", 0.4072, 0, 0], ["Pd", "1a", 0, 0, 0], ["Pd", "2d", "1/3", "2/3", 0.5], ["Sn", "3g", 0.7427, 0, 0.5]], "relaxed_in": "r²SCAN", "starting_structure": "a calculated one from the Materials Cloud three-dimensional crystals database, as copied in the data set Massive Atomic Diversity"}, "ground_state": {"method": "r²SCAN", "program": "dft", "energy_above_hull_meV_per_atom": 5, "magnetic_order": "none"}, "notes_on_the_results": {"notes": ["By Löwdin's projections, Sn's valence shell holds 1.35 s and 3.03 p electrons, of which the p orbital along the axis of Vzz holds 0.91 electrons, and the two across it 1.06 each on average. These counts move charge from anions to cations, so they compare only between sites with like neighbours, and to about 0.03 electron. In our tests an imbalance of under 0.2 electron followed the gradient poorly. In a few test crystals an s electron was worth about +3.6 mm/s of shift, and a p electron −0.4.", "The remaining notes are on the crystal's structure and ground state.", "The crystal lies 5 meV per atom above another structure of this formula, one from the Materials Project in space group Pnma."]}, "run_times": {"this_property": ["r²SCAN single point with electric field gradients (9 atoms, 2,420 k-points): 16 s on 16 vCPUs (Intel Xeon).", "r²SCAN single point with electric field gradients (9 atoms, 1,296 k-points): 42 s on 4 vCPUs (AMD EPYC).", "r²SCAN single point (9 atoms, 588 k-points): 30 s on 4 vCPUs (AMD EPYC).", "Together these used 9.1 vCPU-minutes."]}}